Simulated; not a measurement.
{"formula": "SrLaCoMnO6", "space_group": "Cm", "property": "altermagnetism and spin splitting", "method": {"name": "r²SCAN+U (U = 2.3 eV on Co and 1.7 eV on Mn)", "program": "dft", "known_error": "Its classing of a given order agreed with a second analysis for all 137 antiferromagnets in our tests, so it is as sure as the calculated order and structure."}, "notes": ["These values belong to the calculated collinear order, which may well not be the real one, and another order would have others.", "In the calculated order, spins are opposed in all of the Co–Mn pairs at 3.75 Å and in none at 3.77 Å. The real crystal's pattern can be another.", "The remaining notes are on the crystal's structure and ground state.", "In our tests on oxides, the gap in r²SCAN with a U missed measured ones by 0.5 eV on average, and was about as often too wide as too narrow.", "r²SCAN+U can choose the wrong magnetic order, or give one to a crystal that really has none.", "With a U, an order of the d orbitals can distort a crystal far more than it really does."], "structure": {"cell": {"a": 9.308, "b": 5.502, "c": 5.547, "beta": 126.2}, "sites": [["Sr", "2a", 0, 0, 0], ["La", "2a", 0.4992, 0, 0.4943], ["Co", "2a", 0.2497, 0, 0.7506], ["Mn", "2a", 0.7498, 0, 0.2503], ["O", "2a", 0.0009, 0, 0.5443], ["O", "2a", 0.4989, 0, 0.9449], ["O", "4b", 0.2237, 0.2607, 0.4689], ["O", "4b", 0.2761, 0.2529, 0.0386]], "relaxed_in": "r²SCAN+U (U = 2.3 eV on Co and 1.7 eV on Mn)", "starting_structure": "a calculated one from the Alexandria database"}, "values": {"is_altermagnet": false, "largest_spin_moment_within_a_sphere_μB": 2.91}, "ground_state": {"method": "r²SCAN+U", "program": "dft", "energy_above_hull_meV_per_atom": 0, "magnetic_order": "antiferromagnetic", "kind_of_order_is_decided_in_this_method": false}, "notes_on_the_results": {"notes": ["It isn't an altermagnet, since a translation takes one spin's atoms to the other's, which makes the two spins' bands the same at every k-point. None of the orders that were searched is one.", "The remaining notes are on the crystal's structure and ground state.", "The crystal's relaxation began in space group F-43m with 10 atoms in the primitive cell, and didn't keep that symmetry."]}}